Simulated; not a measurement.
{"formula": "ScAlGe2", "space_group": "I4/mmm", "property": "orbital make-up of the electronic states", "method": {"name": "r²SCAN, with Löwdin's projections of the states", "program": "our DFT code", "known_error": "In our tests on 61 crystals, our DFT code and VASP agreed within 0.05 eV on a centre and 1 point on a share nine times in ten, but another choice of orbitals often changes a share by 10 to 60% of itself, and typically moves a centre by 0.1 eV, or by 0.3 for an early metal's d and 0.7 for a metal's p."}, "notes": ["Our DFT code projects the states on free atoms' orbitals, made orthogonal by Löwdin's method, and our own script averages over energy, so counts and shares are approximate.", "A shell's centre is the mean energy of the middle 80% of its filled states, over all its element's atoms, and its marks are the means around their 10% and 90% points. Its count includes its share of the bonds, so a formally empty shell has one too.", "Energies are from the Fermi level, and states are counted down to −17 eV. A shell may have gaps between its marks, so its centre is a mean and needn't be a level. Weight in a distant band can pull a mark far out, and the centre too.", "Densities of states are of both spins, and are converged to about 5%, except beside narrow peaks and in dips. Those at the Fermi level are averaged over about 0.1 eV, so beside a steep edge they take in its tail.", "The rest of the states lies in shells that aren't named, such as most elements' outer s, or in no orbital, as between the atoms. Most metals' empty p shells aren't projected on, so their neighbours' counts and shares take in part of that weight.", "The d shell of Sc is wide enough to take in part of the neighbours' states, so its weight in the filled states and at the Fermi level can be too high."], "structure": {"cell": {"a": 3.915, "c": 18.455}, "sites": [["Sc", "4e", 0, 0, 0.1148], ["Al", "4d", 0, 0.5, 0.25], ["Ge", "4c", 0, 0.5, 0], ["Ge", "4e", 0, 0, 0.3486]], "relaxed_in": "r²SCAN", "starting_structure": "a calculated one from the Alexandria database"}, "values": {"filled_shells": {"Sc 3d": {"electrons_per_atom": 2.0, "centre_eV": -2.62, "lower_mark_eV": -7.4, "upper_mark_eV": -0.6}, "Al 3p": {"electrons_per_atom": 2.1, "centre_eV": -5.39, "lower_mark_eV": -10.7, "upper_mark_eV": -1.6}, "Ge 4s": {"electrons_per_atom": 1.5, "centre_eV": -8.56, "lower_mark_eV": -11.5, "upper_mark_eV": -3.2}, "Ge 4p": {"electrons_per_atom": 2.8, "centre_eV": -3.59, "lower_mark_eV": -8.0, "upper_mark_eV": -1.0}}, "states_at_the_fermi_level_per_eV_per_atom": 0.3, "mean_states_per_eV_per_atom_in_ranges_from_the_fermi_level": {"−1.5 to 0 eV": 0.32, "−0.3 to 0 eV": 0.26, "0 to 0.3 eV": 0.45, "0 to 1.5 eV": 0.63}, "shares_at_the_fermi_level_percent": {"Ge 4p": 37, "Sc 3d": 33, "Al 3p": 10, "Ge 4s": 8, "the rest": 13}, "states_at_the_fermi_level_per_eV_per_atom_of_its_element": {"Sc 3d": 0.39, "Al 3p": 0.12, "Ge 4s": 0.046, "Ge 4p": 0.22}}, "ground_state": {"method": "r²SCAN", "program": "our DFT code", "energy_above_hull_meV_per_atom": 95, "magnetic_order": "none"}, "notes_on_the_results": {"notes": ["Within 1.5 eV of the Fermi level the density of states, per eV and atom and averaged over about 0.1 eV, is highest (0.98) at +1.45 eV. Within 1.5 eV of the Fermi level it is lowest (0.26) at −0.70 eV."]}, "run_times": {"this_property": ["Our DFT code, r²SCAN single point with density of states (8 atoms, 9×9×9 k-mesh, 17×17×17 k-mesh for the density of states): 19 s on 16 vCPUs (AMD EPYC)."]}}